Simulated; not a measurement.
{"formula": "LaNiGa6", "space_group": "P4/mmm", "property": "plasma frequency and Fermi velocity", "method": {"name": "r²SCAN", "program": "The DFT code and BoltzTraP2 26.3.1", "known_error": "In our tests on 28 metals, its plasma frequencies missed the measured ones by 13% in the median and were mostly too high, most of all in the magnets Fe and FeSn, at 1.7 and 2.6 times the measured."}, "notes": ["BoltzTraP2 interpolated the bands from 888 irreducible k-points. The sums over the Fermi surface are at 300 K, without spin–orbit coupling. The plasma frequency is Drude's, unscreened. All electrons are taken to have one mean free path λ, which isn't calculated. Correlations that make electrons heavier are left out."], "structure": {"cell": {"a": 4.27, "c": 7.884}, "sites": [["La", "1a", 0, 0, 0], ["Ni", "1b", 0, 0, 0.5], ["Ga", "2h", 0.5, 0.5, 0.1535], ["Ga", "4i", 0, 0.5, 0.3377]], "relaxed_in": "r²SCAN", "starting_structure": "a calculated one from the Alexandria database"}, "values": {"plasma_frequency_eV": 4.87, "rms_fermi_velocity_1e5_m_per_s": 8.25, "resistivity_times_mean_free_path_1e-16_ohm_m2": 18.2, "lowest_plasma_frequency_eV": 3.59, "highest_plasma_frequency_eV": 5.4, "resistivity_times_mean_free_path_along_best_axis_1e-16_ohm_m2": 15.1, "resistivity_times_mean_free_path_along_worst_axis_1e-16_ohm_m2": 30.2}, "ground_state": {"method": "r²SCAN", "program": "dft", "energy_above_hull_meV_per_atom": 0, "magnetic_order": "none"}, "notes_on_the_results": {"notes": ["The plasma frequency is 5.40 eV in the ab plane and 3.59 along c, with a root mean square of 4.87. On their own k-mesh, these sums have 0.24 states per eV and atom at the Fermi level.", "The resistivity times λ is 15.1 × 10⁻¹⁶ Ω m² in the ab plane and 30.2 along c, with a harmonic mean of 18.2."]}, "run_times": {"this_property": ["r²SCAN single point with band energies, 2 runs (8 atoms, 294 k-points): 15 s (bands at 60 k-points) and 24 s (bands at 147 k-points) on 4 vCPUs (AMD EPYC).", "r²SCAN single point with band energies, 5 runs (8 atoms, 294 k-points): from 10 s (bands at 354 k-points) to 22 s (bands at 888 k-points) on 16 vCPUs (AMD EPYC), summing to 68 s.", "BoltzTraP2, band interpolation and Boltzmann transport, 4 runs (8 atoms): from 9 s (4 bands, 60 irreducible k-points) to 19 s (5 bands, 147 irreducible k-points) on 4 vCPUs (Intel Xeon), summing to 58 s.", "Together these used 25 vCPU-minutes."]}}